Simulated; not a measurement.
{"formula": "Mg2ScCr3Se8", "space_group": "R-3m", "property": "orbital make-up of the electronic states", "method": {"name": "r²SCAN, with Löwdin's projections of the states", "program": "our DFT code", "known_error": "In our tests on 61 crystals, our DFT code and VASP agreed within 0.05 eV on a centre and 1 point on a share nine times in ten, but another choice of orbitals often changes a share by 10 to 60% of itself, and typically moves a centre by 0.1 eV, or by 0.3 for an early metal's d and 0.7 for a metal's p."}, "notes": ["Our DFT code projects the states on free atoms' orbitals, made orthogonal by Löwdin's method, and our own script averages over energy, so counts and shares are approximate.", "A shell's centre is the mean energy of the middle 80% of its filled states, over all its element's atoms, and its marks are the means around their 10% and 90% points. Its count includes its share of the bonds, so a formally empty shell has one too.", "Energies are from the valence-band top, and states are counted down to −17 eV. A shell may have gaps between its marks, so its centre is a mean and needn't be a level. Weight in a distant band can pull a mark far out, and the centre too.", "The shares of the highest filled and the lowest empty state are means over any states that are degenerate with them. Those within 0.3 eV can differ, since a flatter band nearby can outweigh that state.", "The rest of the states lies in shells that aren't named, such as most elements' outer s, or in no orbital, as between the atoms. Most metals' empty p shells aren't projected on, so their neighbours' counts and shares take in part of that weight.", "The d shell of Sc is wide enough to take in part of the neighbours' states, so its weight in the filled states can be too high.", "These states are calculated without spin–orbit coupling, which would split Se 4p.", "The remaining notes are on the crystal's structure and ground state.", "r²SCAN can choose the wrong magnetic order, or give one to a crystal that really has none."], "caution": "The crystal's structure or ground state is in some doubt; see the notes after the results.", "structure": {"cell": {"a": 7.665, "c": 18.763}, "sites": [["Mg", "6c", 0, 0, 0.3758], ["Sc", "3a", 0, 0, 0], ["Cr", "9d", 0.5, 0, 0.5], ["Se", "6c", 0, 0, 0.2376], ["Se", "18h", 0.155, 0.845, 0.0915]], "relaxed_in": "r²SCAN", "starting_structure": "a calculated one, made by putting other elements into a structure from the Materials Project or the Crystallography Open Database and relaxing it with the learned potential PET-OMat"}, "values": {"filled_shells": {"Sc 3d": {"electrons_per_atom": 1.6, "centre_eV": null, "lower_mark_eV": null, "upper_mark_eV": -1.0}, "Cr 3d": {"electrons_per_atom": 4.7, "centre_eV": -1.97, "lower_mark_eV": -4.2, "upper_mark_eV": -0.9}, "Se 4p": {"electrons_per_atom": 4.9, "centre_eV": -2.44, "lower_mark_eV": -4.2, "upper_mark_eV": -0.8}}, "shares_within_0.3_eV_of_the_valence_band_top_percent": {"Se 4p": 87, "Cr 3d": 10, "Sc 3d": 1, "the rest": 2}, "shares_within_0.3_eV_of_the_conduction_band_bottom_percent": {"Cr 3d": 53, "Se 4p": 30, "Sc 3d": 5, "the rest": 12}, "shares_of_the_highest_filled_state_percent": {"Se 4p": 98, "the rest": 2}, "shares_of_the_lowest_empty_state_percent": {"Cr 3d": 57, "Se 4p": 27, "Sc 3d": 4, "the rest": 13}}, "ground_state": {"method": "r²SCAN", "program": "our DFT code", "energy_above_hull_meV_per_atom": 21, "magnetic_order": "antiferromagnetic"}, "notes_on_the_results": {"notes": ["Part of Sc 3d lies far down, among the s bands, which pull its lower mark down to −9.0 eV, and can pull its centre too, which comes out at −2.54 eV, so neither is given as a value.", "The remaining notes are on the crystal's structure and ground state.", "Without a U, the gap in r²SCAN of a compound with moments on an open d shell can be several times too narrow."]}, "run_times": {"this_property": ["Our DFT code, r²SCAN single point with density of states (28 atoms, 4×4×4 k-mesh, 9×9×9 k-mesh for the density of states, spin-polarised): 2.4 min on 16 vCPUs (AMD EPYC)."]}}